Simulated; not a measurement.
{"formula": "Na2Mg3F8", "space_group": "C2/m", "property": "refractive index and optical absorption", "method": {"name": "r²SCAN by independent particles, moved to HSE06's gap, without excitons, local fields, phonons or spin–orbit coupling", "program": "dft", "known_error": "In our tests on 54 crystals with direct gaps over 1.2 eV, it missed the refractive index measured below the gap by 3% on average, while Abbe numbers were about a quarter too high, and absorption near the edge was often only half the measured."}, "notes": ["The onsets rest on HSE06's gap, which is too narrow in such halides, and leave out excitons, which lower a real edge and so take back part of that error. In our tests on five, that gap lay from 1.5 eV under the measured edge of absorption to 0.3 above it.", "The remaining notes are on the crystal's structure and ground state.", "The gap of a halide in r²SCAN is typically 25 to 35% too narrow, by our tests."], "structure": {"cell": {"a": 10.961, "b": 6.09, "c": 5.143, "beta": 110.08}, "sites": [["Na", "4i", 0.2782, 0, 0.8451], ["Mg", "2a", 0, 0, 0], ["Mg", "4h", 0, 0.2611, 0.5], ["F", "4i", 0.0982, 0, 0.41], ["F", "4i", 0.3945, 0, 0.5613], ["F", "8j", 0.1055, 0.2215, 0.8934]], "relaxed_in": "r²SCAN", "starting_structure": "a calculated one from the Alexandria database"}, "values": {"refractive_index_at_long_wavelengths": 1.33, "electronic_permittivity": 1.77, "refractive_index_at_589_nm": 1.33, "birefringence_at_long_wavelengths": 0.008, "birefringence_at_589_nm": 0.008, "abbe_number": 120, "onset_of_direct_absorption_at_1_per_μm_eV": 9.2, "onset_above_band_gap_eV": 0.19, "onset_of_direct_absorption_at_10_per_μm_eV": 9.65, "direct_absorption_at_589_nm_per_μm": 0, "efficiency_of_an_ideal_solar_cell_0.5_μm_thick_by_direct_absorption_percent": 0.0}, "ground_state": {"method": "r²SCAN", "program": "dft", "energy_above_hull_meV_per_atom": 40, "magnetic_order": "none"}, "notes_on_the_results": {"notes": ["Every transition is moved up by 1.39 eV, which makes the least direct gap 9.18 eV, as in HSE06. The band gap in HSE06 is 9.01 eV, and without phonons nothing is absorbed between the two.", "The transition across r²SCAN's least direct gap, at Γ, is allowed: its Kane energy 2|p|²/m is 1.88 eV, as a mean over polarisations. That is summed over the 2 transitions within about 0.03 eV of the lowest. Another strong transition lies only 0.09 eV higher, and isn't counted.", "Some polarisation reaches 1 per μm at 9.18 eV, and at 9.29 eV all of them do, a spread of 0.11 eV. The first polarisation lies nearly perpendicular to the bc plane and the last at 10° from c, 89° apart."]}, "run_times": {"this_property": ["HSE06 single point with band energies (13 atoms, 32 k-points, bands at 4 k-points): 7 s on 16 vCPUs (AMD EPYC).", "r²SCAN single point with independent-particle optics (13 atoms, 120 k-points, 60-point k-mesh for the optics, 96 bands, k·p interpolation between the k-points): 38 s on 4 vCPUs (Intel Xeon).", "r²SCAN single point with independent-particle optics (13 atoms, 120 k-points, 1 k-point for the optics, 30 empty bands): 12 s on 4 vCPUs (Intel Xeon).", "Together these used 5.2 vCPU-minutes."]}}